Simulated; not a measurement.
{"formula": "Y2CrN4", "space_group": "P2_1/m", "property": "refractive index and optical absorption", "method": {"name": "r²SCAN by independent particles, moved to HSE06's gap, without excitons, local fields, phonons or spin–orbit coupling", "program": "dft", "known_error": "In our tests on 54 crystals with direct gaps over 1.2 eV, it missed the refractive index measured below the gap by 3% on average, while Abbe numbers were about a quarter too high, and absorption near the edge was often only half the measured."}, "notes": ["The onsets share the error of HSE06's gap. In our tests on eight compounds of Cr, Fe, Co or Ni without moments, HSE06's gap was always wider than the measured one, by 0.5 to 2.3 eV, about as much as it lay above plain r²SCAN's.", "Coordinates of k are in the reciprocal axes of the conventional cell.", "The remaining notes are on the crystal's structure and ground state.", "The gap in r²SCAN is typically 20 to 30% too narrow, by our tests."], "values": {"refractive_index_at_long_wavelengths": 2.71, "electronic_permittivity": 7.36, "refractive_index_at_589_nm": 2.94, "refractive_index_at_589_nm_by_polarisation": {"along b": 2.84, "at 46° from a": 2.96, "at 28° from c": 3.02}, "birefringence_at_long_wavelengths": 0.138, "birefringence_at_589_nm": 0.185, "abbe_number": null, "onset_of_direct_absorption_at_1_per_μm_eV": 2.78, "onset_above_band_gap_eV": 0.57, "onset_of_direct_absorption_at_10_per_μm_eV": 3.06, "direct_absorption_at_589_nm_per_μm": 0, "efficiency_of_an_ideal_solar_cell_0.5_μm_thick_by_direct_absorption_percent": 7.7}, "structure": {"cell": {"a": 5.474, "b": 5.429, "c": 6.606, "beta": 108.14}, "sites": [["Y", "2e", 0.2003, 0.25, 0.0369], ["Y", "2e", 0.273, 0.25, 0.5641], ["Cr", "2e", 0.7557, 0.25, 0.1989], ["N", "2e", 0.5513, 0.25, 0.3521], ["N", "2e", 0.586, 0.25, 0.936], ["N", "4f", 0.0323, 0.5055, 0.7427]], "relaxed_in": "r²SCAN", "starting_structure": "a calculated one from the Alexandria database"}, "ground_state": {"method": "r²SCAN", "program": "dft", "energy_above_hull_meV_per_atom": 75, "magnetic_order": "none"}, "notes_on_the_results": {"notes": ["Every transition is moved up by 0.75 eV, which makes the least direct gap 2.31 eV, as in HSE06. The band gap in HSE06 is 2.21 eV, and without phonons nothing is absorbed between the two.", "The transition across r²SCAN's least direct gap, at a point near k = (0.15, 0, −0.02), is weak: its Kane energy 2|p|²/m is 0.01 eV, as a mean over polarisations. No transition at that point up to 3.0 eV higher has a mean Kane energy of 1 eV.", "Direct absorption that is under 1 per μm, but can still matter in a thick piece, begins at the least direct gap of 2.31 eV.", "Some polarisation reaches 1 per μm at 2.71 eV, and at 2.98 eV all of them do, a spread of 0.28 eV. The first polarisation lies along b and the last at 32° from a, 90° apart.", "Up to 9 eV, the mean ε₂, smoothed, has peaks of 7.7 at 4.0 eV and 9.0 at 6.2 eV.", "The mean index rises by 0.2436 from 656 to 486 nm, for an Abbe number of 8.0, which doesn't count, since the crystal absorbs at or near those wavelengths.", "Sunlight (AM1.5G) offers 10.4 mA/cm² above the band gap of 2.21 eV, of which a film 500 nm thick on a mirror, with no reflection at its front, absorbs 4.4 by direct transitions. With only the radiative loss of a perfect absorber with that gap, a film's efficiency would be 7.7%."]}, "run_times": {"this_property": ["HSE06 single point with band energies (14 atoms, 90 k-points, bands at 6 k-points): 39 s on 16 vCPUs (AMD EPYC).", "r²SCAN single point with independent-particle optics, 2 runs (14 atoms, 100 k-points): 21 s (1 k-point for the optics, 51 empty bands) and 4.8 min (72 empty bands) on 4 vCPUs (AMD EPYC).", "Together these used 31 vCPU-minutes."]}}